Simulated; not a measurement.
{"formula": "InGa5Sn4", "space_group": "P4/mmm", "property": "band gap", "method": {"name": "HSE06, without phonons or spin–orbit coupling", "program": "dft", "known_error": "In our tests HSE06 closed several narrow gaps, of up to 0.3 eV, and an optical one of 0.75 eV. A zero can also be false where the real crystal has a lower symmetry."}, "notes": ["The remaining notes are on the crystal's structure and ground state.", "r²SCAN puts grey tin, the reference for Sn, about 0.1 eV per atom too far below white tin, the metal (against the real difference in Mehl et al., arXiv:2010.07168). So a metal's formation energy can be about 0.1 eV too high for each Sn atom, as our fit to measured intermetallics also finds, with a wide scatter. That changes its energy above the hull only where elemental Sn is a competing phase."], "values": {"band_gap_eV": 0.0, "band_gap_with_spin_orbit_eV": null}, "structure": {"cell": {"a": 3.764, "c": 16.018}, "sites": [["In", "1a", 0, 0, 0], ["Ga", "1d", 0.5, 0.5, 0.5], ["Ga", "2h", 0.5, 0.5, 0.1036], ["Ga", "2h", 0.5, 0.5, 0.2989], ["Sn", "2g", 0, 0, 0.2], ["Sn", "2g", 0, 0, 0.3986]], "relaxed_in": "r²SCAN", "starting_structure": "a calculated one from the Alexandria database"}, "ground_state": {"method": "r²SCAN", "program": "dft", "energy_above_hull_meV_per_atom": 201, "band_gap_eV": 0.0, "band_gap_with_spin_orbit_eV": 0.0, "magnetic_order": "none"}, "notes_on_the_results": {"notes": ["HSE06 with spin–orbit coupling wasn't run, since so plain a metal would have no gap with it either."]}, "run_times": {"this_property": ["HSE06 single point with band energies (10 atoms, 98 k-points, bands at 7 k-points): 21 s on 16 vCPUs (AMD EPYC)."]}}